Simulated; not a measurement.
{"formula": "ScPdAg2", "space_group": "Pmmn", "property": "relaxed structure and formation energy", "method": {"name": "r²SCAN", "program": "dft", "known_error": "On alloys and other crystals with few anions or none in our tests, it missed measured formation enthalpies by 0.05 eV per atom and volumes by 1.5% on average. Its competing phases and elements may have used any of our builds. Put on one zero, their energies agreed within 0.13 meV per atom in nine of ten, but about one magnetic run in fifty ended in another state."}, "notes": ["A learned potential took the relaxation's first steps, and DFT finished it. No distortion of lower symmetry was looked for, except any that an order of spins or orbitals brings, so the crystal may be unstable against one.", "The hull is built from a list of measured and predicted phases of these elements, in the same method. Most of those were relaxed by a learned potential and then loosely by DFT, which in a few left the potential's cell as it was.", "In our tests the cohesive energies of 22 transition metals missed by 0.4 eV per atom on average, and a compound carries its elements' errors in proportion.", "The states at the Fermi level are averaged over about 0.1 eV.", "The formation energy is relative to hcp Sc (ferromagnetic in r²SCAN, unlike the real metal; the moments lower that metal by about 40 meV per Sc atom), fcc Pd (ferromagnetic in r²SCAN, unlike the real metal; the moments lower that metal by about 10 meV per Pd atom) and fcc Ag.", "Our list of phases has no other structure of this formula, so none was compared."], "values": {"formation_energy_eV_per_atom": -0.458, "energy_above_hull_meV_per_atom": 6, "cohesive_energy_eV_per_atom": 3.93, "band_gap_eV": 0.0, "states_at_fermi_level_per_eV_per_atom": 0.42, "unenhanced_sommerfeld_coefficient_mJ_per_K2_per_mol_of_atoms": 0.99, "density_g_per_cm3": 8.85, "volume_Å3_per_atom": 17.22, "magnetic_order": "none", "dimensions_of_bonding": 3, "is_polar": false, "nearest_neighbours_Å": {"Ag–Ag": 2.72, "Sc–Pd": 2.75}, "neighbours": {"Sc": "4 Pd (2 at 2.75 and 2 at 2.82 Å) and 8 Ag (2 at 2.88, 4 at 3.00 and 2 at 3.02 Å) [anticuboctahedron]", "Pd": "4 Sc (2 at 2.75 and 2 at 2.82 Å) and 8 Ag (2 at 2.92 and 6 at 2.97 Å) [anticuboctahedron]", "Ag": "4 Ag (1 at 2.72, 1 at 2.77 and 2 at 2.85 Å), 4 Sc (1 at 2.88, 2 at 3.00 and 1 at 3.02 Å) and 4 Pd (1 at 2.92 and 3 at 2.97 Å) [anticuboctahedron]"}, "shortest_distances_of_other_pairs_Å": {"Sc–Sc": 3.9, "Pd–Pd": 3.98}, "lowest_mixture_of_other_formulas": [{"formula": "ScAg4", "space_group": "I4/m", "share_of_atoms": 0.586, "formation_energy_eV_per_atom": -0.187, "structure_is_from": "the Materials Project"}, {"formula": "Sc2Pd5Ag", "space_group": "Pbam", "share_of_atoms": 0.25, "formation_energy_eV_per_atom": -0.818, "structure_is_from": "Alexandria"}, {"formula": "Sc3Pd4", "space_group": "R-3", "share_of_atoms": 0.164, "formation_energy_eV_per_atom": -0.918, "structure_is_by_analogy": true}], "energy_above_that_mixture_meV_per_atom": 6}, "structure": {"origin_choice": 2, "cell": {"a": 4.811, "b": 5.487, "c": 5.218}, "sites": [["Sc", "2a", 0.25, 0.25, 0.1309], ["Pd", "2b", 0.25, 0.75, 0.1515], ["Ag", "4e", 0.25, 0.5021, 0.6462]], "relaxed_in": "r²SCAN", "before_relaxation": {"source": "a calculated one from the Alexandria database", "space_group": "Pmmn", "origin_choice": 2, "cell": {"a": 4.847, "b": 5.547, "c": 5.268}, "sites": [["Sc", "2a", 0.25, 0.25, 0.131], ["Pd", "2b", 0.25, 0.75, 0.1503], ["Ag", "4e", 0.25, 0.502, 0.647]]}}, "notes_on_the_results": {"notes": ["No lower state came from starting with parallel or opposed spins."]}, "run_times": {"relaxation_and_ground_state": ["The learned potential PET-MAD, first guess at the structure, which DFT may not use (8 atoms): 14 s on 4 vCPUs (AMD EPYC).", "r²SCAN single point, 9 runs (8 atoms): from 5 s (240 k-points, light settings) to 16 s (640 k-points) on 4 vCPUs (AMD EPYC), summing to 1.7 min.", "r²SCAN single point, 4 runs (16 atoms, spin-polarised, light settings): from 12 s (5×5×5 k-mesh) to 15 s (120 k-points) on 16 vCPUs (AMD EPYC), summing to 53 s.", "r²SCAN relaxation, 2 runs (8 atoms): 10 s (640 k-points, 4 steps) and 11 s (300 k-points, 6 steps) on 16 vCPUs (AMD EPYC).", "r²SCAN single point with band energies (8 atoms, 336 k-points, bands at 270 k-points): 11 s on 16 vCPUs (AMD EPYC).", "Together these used 30 vCPU-minutes."]}}